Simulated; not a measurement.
{"formula": "Sr3Au4In2Ga2", "space_group": "P-3m1", "property": "optical response and colour of a metal", "method": {"name": "r²SCAN", "program": "dft", "known_error": "In our tests on 21 metals, its reflectance near 633 nm missed the measured one by 4 percentage points in the median, but by 19 to 28 in copper, TiN and AuAl₂, and in an earlier test by 38 in VN."}, "notes": ["The spectrum is that of independent particles, without local fields or spin–orbit coupling. The free electrons' damping isn't calculated, but taken as 0.1 eV. The transitions between bands are smeared by 0.1 eV, and their lifetimes, which would smooth peaks and dips, are left out.", "A reflectance is a flat surface's at normal incidence, and the colour is that of its mirror reflection in daylight. They and ε are means over polarisations. The film is free-standing and has that mean ε, and the sunlight is AM1.5G. The sphere is far smaller than the wavelength, and a value for a range is a mean over photon energy. The dip is the lowest clear local minimum from 390 to 750 nm, and its place is only rough.", "r²SCAN puts the filled d bands of Au too high, so any transitions from them begin too low, in a true metal by some tenths of an eV.", "The lowest plasmon is taken as the first energy at which ε₁ rises through zero with an ε₂ under 2, or under 5 if that zero is sharp. The strongest peak of energy loss can lie far higher. Over 8 eV ε₁ often grazes zero, so the plasmon can be many eV wide, and another zero could have counted. Its energy hasn't been tested against measurement."], "structure": {"cell": {"a": 4.621, "c": 15.337}, "sites": [["Sr", "1a", 0, 0, 0], ["Sr", "2c", 0, 0, 0.2667], ["Au", "2d", "1/3", "2/3", 0.1316], ["Au", "2d", "1/3", "2/3", 0.6162], ["In", "2d", "1/3", "2/3", 0.4339], ["Ga", "2d", "1/3", "2/3", 0.8633]], "relaxed_in": "r²SCAN", "starting_structure": "a calculated one from the Alexandria database"}, "values": {"unscreened_plasma_energy_of_free_electrons_eV": 4.73, "least_unscreened_plasma_energy_over_polarisations_eV": 3.89, "polarisation_of_plasmon_and_onset": "across c", "lowest_plasmon_eV": 10.35, "interband_onset_eV": null, "reflectance_percent": {"450 nm": 59, "550 nm": 59, "633 nm": 64, "650 nm": 64}, "permittivity_at_633_nm": {"ε1": -8.8, "ε2": 14}, "dip_in_reflectance": {"wavelength_nm": 490, "reflectance_percent": 49}, "interband_ε2": {"0.5 eV": 48, "0.75 eV": 19, "1 eV": 16, "1.25 eV": 19, "1.5 eV": 20, "2 eV": 13, "3 eV": 6.8, "5 eV": 4.7}, "plasmonic_quality_−ε1/ε2_at_633_nm": 0.61, "colour_CIELAB": {"L*": 81, "a*": 5, "b*": 2, "C*": 5}, "sunlight_absorbed_by_an_opaque_piece_percent": 37, "daylight_through_a_10_nm_film_percent": 34, "width_of_hyperbolic_range_eV": 0.0, "absorption_of_a_small_sphere_in_water_um2_per_um3": {"400 to 700 nm": 25, "700 to 1350 nm": 6.8}, "mean_interband_ε2_from_800_to_2500_nm": 21}, "ground_state": {"method": "r²SCAN", "program": "dft", "energy_above_hull_meV_per_atom": 67, "magnetic_order": "none"}, "notes_on_the_results": {"notes": ["The free electrons' plasma energy is 4.73 eV (5.1 across c and 3.9 along c). The plasmon is given for light polarised across c, where the crystal conducts best. With the transitions between bands, the lowest plasmon lies at 10.35 eV, where that polarisation's ε₁ rises through zero and ε₂, with the free electrons' part, is 1.3.", "Up to 8 eV, the mean ε₂ of the transitions between bands has a local peak of 20 at 1.6 eV. For light polarised across c, the ε₂ of the transitions between bands is already over 1 at 0.3 eV, the lowest energy that is looked at, so no onset is given. A clear window, in which it stays under 1 just above the plasmon, is looked for only where the plasmon lies under 5 eV.", "At 633 nm, depending on the polarisation, it reflects 61% across c and 68% along c, a contrast of 6 points by the unrounded values.", "Between 0.5 and 5 eV, a small sphere of it in water absorbs with its most prominent peak at 3.72 eV, where its cross-section for each volume is 78 μm² per μm³ and ε is −1.5 + 3.1i for the polarisation that absorbs most. The sphere's plasmon needs ε₁ near −3.5 and a small ε₂.", "From 3.93 eV to 5.17 eV, ε₁ is negative for one polarisation and positive for another, and that is the widest of several such stretches. But to count as hyperbolic it has to be larger in size than ε₂ in both, and no such range is 0.05 eV wide. Within that stretch it comes nearest at 4.88 eV, where ε is −1.2 + 4.9i across c and 1.4 + 5.0i along c."]}, "run_times": {"this_property": ["r²SCAN single point with independent-particle optics (11 atoms, 225 k-points, 175 bands, k·p interpolation between the k-points): 2.0 min on 4 vCPUs (AMD EPYC)."]}}